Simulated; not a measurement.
{"formula": "MoAl3", "space_group": "C2/m", "property": "plasma frequency and Fermi velocity", "method": {"name": "r²SCAN", "program": "Our DFT code and BoltzTraP2 26.3.1", "known_error": "In our tests on 28 metals, its plasma frequencies missed the measured ones by 13% in the median and were mostly too high, most of all in the magnets Fe and FeSn, at 1.7 and 2.6 times the measured."}, "notes": ["BoltzTraP2 interpolated the bands from 706 irreducible k-points. The sums over the Fermi surface are at 300 K, without spin–orbit coupling. The plasma frequency is Drude's, unscreened. All electrons are taken to have one mean free path λ, which isn't calculated. Correlations that make electrons heavier are left out.", "The remaining notes are on the crystal's structure and ground state.", "A measured crystal that otherwise matches it is reported with a distortion to a lower symmetry, which the calculated one lacks."], "caution": "Some of these results are doubtful; see the notes after them.", "structure": {"cell": {"a": 16.374, "b": 3.585, "c": 8.345, "beta": 102.07}, "sites": [["Mo", "4i", 0.0734, 0, 0.1788], ["Mo", "4i", 0.3048, 0, 0.272], ["Al", "4i", 0.0655, 0, 0.6776], ["Al", "4i", 0.1875, 0, 0.9698], ["Al", "4i", 0.1889, 0, 0.4798], ["Al", "4i", 0.3124, 0, 0.7795], ["Al", "4i", 0.4343, 0, 0.5798], ["Al", "4i", 0.4401, 0, 0.0842]], "relaxed_in": "r²SCAN", "starting_structure": "a calculated one from the Alexandria database"}, "values": {"plasma_frequency_eV": 0.43, "rms_fermi_velocity_1e5_m_per_s": 2.26, "resistivity_times_mean_free_path_1e-16_ohm_m2": 691, "lowest_plasma_frequency_eV": 0.3, "highest_plasma_frequency_eV": 0.51, "resistivity_times_mean_free_path_along_best_axis_1e-16_ohm_m2": 561, "resistivity_times_mean_free_path_along_worst_axis_1e-16_ohm_m2": 969}, "ground_state": {"method": "r²SCAN", "program": "our DFT code", "energy_above_hull_meV_per_atom": 0, "magnetic_order": "none"}, "notes_on_the_results": {"notes": ["The plasma frequency is 0.51 eV at 23° from [101], 0.44 at 14° from [10−1] and 0.30 along b, with a root mean square of 0.43. On their own k-mesh, these sums have 0.020 states per eV and atom at the Fermi level.", "The resistivity times λ is 561 × 10⁻¹⁶ Ω m² at 24° from the normal to the ab plane, 655 along [10−1] and 969 along b, with a harmonic mean of 691.", "In this method it has few carriers, whose number rests on a slight overlap of the bands, so these figures are only rough.", "The remaining notes are on the crystal's structure and ground state.", "An estimate puts this formula's other structure higher. It rests on a stored DFT result in VASP's r²SCAN, shifted by a fit to the scale of our DFT code's r²SCAN. Only the shift depends on a structure that a learned potential relaxed.", "The ground state's bands, in r²SCAN, touch or overlap only slightly, and that functional can close a real gap."]}, "run_times": {"this_property": ["Our DFT code, r²SCAN single point with band energies, 5 runs (16 atoms, 192 k-points): from 10 s (bands at 104 k-points) to 34 s (bands at 706 k-points) on 16 vCPUs, summing to 87 s.", "BoltzTraP2, band interpolation and Boltzmann transport, 3 runs (16 atoms, 4 bands): from 3 s (104 irreducible k-points) to 4 s (706 irreducible k-points) on 4 vCPUs (AMD EPYC), summing to 10 s.", "Together these used 24 vCPU-minutes."]}}